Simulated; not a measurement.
{"material": "amorphous In₆₃Sn₂₃Si₈W₆ oxide", "nominal_atomic_percent": {"In": 22.95, "O": 63.57, "Si": 2.91, "Sn": 8.38, "W": 2.19}, "how_its_cells_were_made": "The learned potential PET-MAD-S 1.6 cooled 6 melts of about 98 atoms (starting temperature 3600 to 4300 K) at 78 to 95 K/ps, with its pressure corrected to DFT's, to 45% of their starting temperature, and then to 300 K in a few ps. VASP, in r²SCAN+rVV10 without spin, then relaxed each glass's atoms and volume at 0 K. Springs kept the hot anions from pairing. So fast a quench leaves more disorder than a real glass has, and the composition may really crystallise or unmix.", "cell": "Number 1 of 6. One cell's values scatter about the glass's.", "atoms_in_the_cell": {"In": 22, "O": 61, "Si": 3, "Sn": 8, "W": 2}, "structure": {"method": "A learned potential's quench, last relaxed in r²SCAN+rVV10 by our DFT code.", "cubic_cell_side_angstrom": 10.814, "positions_angstrom": {"In": [[6.38, 5.83, 5.57], [1.72, 1.52, 8.01], [8.79, 3.31, 7.55], [9.74, 0.1, 7.06], [4.49, 8.15, 8.72], [3.8, 9.83, 5.78], [1.64, 7.49, 0.38], [1.95, 2.29, 0.4], [5.14, 3.07, 6.76], [10.32, 10.64, 0.05], [7.05, 6.48, 1.87], [10.04, 3.98, 0.97], [9.68, 6.86, 7.13], [2.54, 4.46, 2.98], [7.73, 8.73, 4.9], [2.0, 10.36, 2.79], [8.03, 3.58, 3.38], [1.03, 5.07, 8.8], [3.41, 10.32, 0.01], [6.55, 0.19, 7.53], [6.67, 5.36, 8.95], [4.18, 5.21, 0.19]], "O": [[10.03, 2.0, 10.79], [10.46, 0.46, 4.93], [2.9, 7.85, 6.81], [5.88, 2.0, 0.15], [6.09, 5.89, 0.1], [1.47, 0.25, 0.46], [5.64, 1.84, 8.38], [5.65, 1.25, 5.83], [5.3, 9.52, 10.32], [0.23, 10.65, 8.79], [8.02, 3.75, 9.46], [10.74, 10.34, 2.45], [1.48, 3.04, 4.53], [8.35, 6.73, 8.9], [3.79, 3.45, 1.22], [0.73, 6.87, 2.39], [8.27, 1.2, 8.37], [7.84, 7.14, 6.13], [8.57, 2.94, 5.4], [2.76, 0.61, 4.53], [8.29, 10.48, 3.44], [8.06, 3.35, 1.31], [7.92, 10.49, 6.04], [4.74, 7.09, 4.9], [7.86, 8.1, 0.6], [10.33, 8.93, 6.8], [3.65, 6.06, 2.16], [2.3, 5.87, 4.62], [5.17, 6.47, 7.84], [4.72, 3.92, 9.35], [9.96, 4.63, 3.6], [10.6, 6.8, 5.06], [10.7, 5.51, 10.5], [5.89, 0.16, 2.24], [5.82, 8.15, 2.23], [10.66, 8.51, 0.06], [2.63, 8.82, 9.51], [1.5, 3.09, 9.32], [0.51, 7.17, 8.49], [2.26, 10.49, 7.13], [3.83, 2.92, 3.83], [1.13, 3.66, 1.71], [8.7, 7.66, 3.37], [5.08, 9.63, 7.43], [4.55, 4.76, 5.76], [5.76, 9.55, 4.63], [2.83, 8.92, 4.13], [6.9, 5.31, 3.6], [2.6, 6.06, 10.11], [6.37, 2.35, 3.44], [3.52, 1.43, 9.81], [2.45, 5.17, 7.25], [8.13, 0.06, 0.25], [6.88, 4.32, 7.04], [9.08, 5.94, 1.54], [10.68, 2.08, 6.97], [9.7, 1.96, 3.12], [3.38, 0.86, 1.77], [10.21, 4.83, 7.36], [3.12, 2.36, 6.49], [2.92, 8.77, 1.51]], "Si": [[9.78, 0.35, 3.45], [2.84, 2.17, 4.9], [4.88, 2.34, 9.69]], "Sn": [[4.06, 7.79, 3.08], [6.67, 9.62, 0.97], [9.36, 7.03, 10.57], [4.93, 2.03, 2.1], [6.59, 0.51, 4.24], [1.23, 8.96, 7.96], [10.47, 2.57, 5.0], [8.02, 2.04, 10.52]], "W": [[10.12, 6.48, 3.4], [3.29, 6.15, 6.07]]}}, "density": {"method": "The volume that VASP's r²SCAN+rVV10 gave after the learned potential's quench.", "known_error": "It was 4% from the measured density (root mean square) in 45 oxide glasses and dense films.", "g_per_cm3": 6.44}, "thermal_conductivity": {"method": "Calculated by the harmonic theory of Allen and Feldman, in r²SCAN+rVV10 without spin, by our plane-wave PAW DFT code. That relaxed the cell's atoms again at its volume, to 0.003 eV/Å, and found its force constants by perturbation theory, at 500 eV and Γ. They were interpolated to 4×4×4 wavevectors, with the long-ranged forces of the Born charges. A mode's diffusivity sums its couplings to the others by the heat flux, and we gave that sum's delta function a Gaussian's standard deviation of 1.1 meV, which is four spacings of the lower half of the modes. The modes have Bose–Einstein statistics, and the structure is frozen at every temperature. Anharmonicity, the long free paths of sound waves, any electrons' heat and a film's interfaces are left out.", "known_error": "It usually reads low, and it failed its check on films. For about 55 bulk oxide glasses at room temperature, it gave a median 0.8 of the measured value, and 0.65 to 1.1 for eight in ten. About a quarter of those were measured as diffusivities, which we multiplied by our own heat capacities. For 19 oxide and nitride films the median was 0.8 too, but that range was 0.5 to 1.6, and it predicted the changes between one laboratory's films no better than assuming none. In–Zn and In–Ga–Zn oxides read 0.45 to 0.75, and no oxide of Hf or Zr could be checked. Other temperatures are nearly unchecked, and the cold values can be much lower still, as Si₃N₄'s was at 100 K.", "at_300_k_w_per_m_k": 0.735, "along_x_y_and_z_at_300_k_w_per_m_k": [0.731, 0.786, 0.689], "by_temperature_w_per_m_k": {"100 K": 0.43, "150 K": 0.554, "200 K": 0.638, "250 K": 0.695, "300 K": 0.735, "400 K": 0.785, "500 K": 0.812, "600 K": 0.828}}, "dielectric_response": {"method": "Perturbation theory in r²SCAN+rVV10 by our DFT code, on a shifted 2×2×2 mesh, with the ions' part from the harmonic modes at Γ. One soft mode can dominate that part in a cell.", "known_error": "These weren't themselves checked against measurements. In 356 oxide cells both constants were a median 2% above those of a method in VASP, whose static constant erred by about 25% against measured oxides. That one was 1.6 to 1.8 times too high for five of nine films with much La or Zr, and only 0.4 to 0.6 of the four highest measured constants, those of Nb₂O₅, SrTa₂O₆, LaLuO₃ and a bismuth borate.", "electronic_dielectric_constant": 4.16, "static_dielectric_constant": 15.3, "mean_born_charges_e": {"In": 3.34, "O": -2.07, "Si": 3.23, "Sn": 4.06, "W": 5.45}}, "run_times": ["r²SCAN+rVV10 relaxation, perturbation theory with a field and Allen–Feldman sums in our DFT code (96 atoms): 524 s on 16 vCPUs (AMD EPYC)."]}